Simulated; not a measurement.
{"series": "On fluorides and fluorinated surfaces, a metal atom takes 3 OH in exchange for the surface's halide", "what_changes": "the surface", "about": "These values are gathered from the members' own records, and the series may have further members that aren't given here. A pair of members is compared in the methods that have both. The methods disagree on it if two put it in opposite orders, each by more than any stated margin, and it's otherwise too close to tell if one is within that margin. Signs are counted likewise. A percentage is null where the mean size is within the margin. Agreement between methods doesn't show that they're right.", "quantities": [{"quantity": "the energy to take up the last ligand from its acid, in eV", "methods_and_checks": ["A model of a step in thermal atomic layer etching. Materials and reagents are varied systematically, so this pair needn't be a known or workable etch. Each value is the energy of its equation's right side less the left, so a large positive one is a very unfavourable step. What isn't in square brackets is a gas. Each gas is the one written molecule, though some would condense or form dimers, as those of Al and Ga do strongly. Plane-wave PAW DFT, with no zero-point terms. Learned potentials proposed the structures, r²SCAN+rVV10 converged them, and any other method is a single point on those. RPBE has no dispersion term, so can put a state that dispersion binds, as it does a large adsorbed molecule, far too high. This sort missed our check against the temperatures at which chlorosilanes and TiCl₄ begin to etch fluoride powders, which tests only an order. Over 17 cases, the energy of an atom's whole removal from one flat face in r²SCAN+rVV10 put 28 of 38 like pairs (74%) in the measured order, where the mark was 75% and chance gives 50%. Those cases rest on seven slabs, and no other ligand or sort of surface was tested. With two or more ligands on the atom, one search alone can miss a far lower form. "], "members": [{"member": "GaF₃(01-12) at its fivefold site", "note": "[Ga with 2 OH] + H₂O → [Ga with 3 OH] + HF. With 3 OH, 1 OH lies under the surface, and no way there was calculated. So that state's energy isn't that of binding on top.", "r²SCAN+rVV10": 0.09, "HSE06-D3(BJ)": 0.06, "rev-vdW-DF2": 0.05, "RPBE": 0.28, "ωB97M-V": 0.05}, {"member": "HfF₄(100)", "note": "[Hf with 2 OH] + H₂O → [Hf with 3 OH] + HF.", "r²SCAN+rVV10": 0.34, "RPBE": 0.42, "ωB97M-V": 0.29}, {"member": "InF₃(01-12)", "note": "[In with 2 OH] + H₂O → [In with 3 OH] + HF. With 2 OH, 1 OH lies under the surface, and no way there was calculated. So that state's energy isn't that of binding on top. With 3 OH, 1 OH lies under the surface, and no way there was calculated. So that state's energy isn't that of binding on top.", "r²SCAN+rVV10": 0.12, "HSE06-D3(BJ)": 0.06, "rev-vdW-DF2": 0.05, "RPBE": 0.17, "ωB97M-V": 0.1}, {"member": "LaF₃(0001)", "note": "[La with 2 OH] + H₂O → [La with 3 OH] + HF.", "r²SCAN+rVV10": 0.74, "HSE06-D3(BJ)": 0.68, "rev-vdW-DF2": 0.7, "RPBE": 0.79, "ωB97M-V": 0.71}, {"member": "ScF₃(100) at its fivefold site", "note": "[Sc with 2 OH] + H₂O → [Sc with 3 OH] + HF. With 2 OH, 1 OH lies under the surface, and no way there was calculated. So that state's energy isn't that of binding on top. With 3 OH, 1 OH lies under the surface, and no way there was calculated. So that state's energy isn't that of binding on top. Its own record lists a doubt.", "r²SCAN+rVV10": 0.6, "HSE06-D3(BJ)": 0.58, "rev-vdW-DF2": 0.58, "RPBE": 0.67, "ωB97M-V": 0.6}, {"member": "SnF₄(001)", "note": "[Sn with 2 OH] + H₂O → [Sn with 3 OH] + HF. With 3 OH, 1 OH lies under the surface, and no way there was calculated. So that state's energy isn't that of binding on top.", "r²SCAN+rVV10": 0.01, "HSE06-D3(BJ)": -0.1, "RPBE": -0.12, "ωB97M-V": -0.01}, {"member": "fluorinated bixbyite In₂O₃(111), with 3.4 F per nm²", "note": "[In with 2 OH] + H₂O → [In with 3 OH] + HF.", "r²SCAN+rVV10": 0.26, "HSE06-D3(BJ)": 0.21, "rev-vdW-DF2": 0.23, "RPBE": 0.34, "ωB97M-V": 0.23}, {"member": "fluorinated monoclinic HfO₂(-111), with 18.3 F per nm²", "note": "[Hf with 2 OH] + H₂O → [Hf with 3 OH] + HF. It starts from a rebuilt surface, 1.19 eV below the prepared one in r²SCAN+rVV10, in which the Hf atom has already come out onto the surface, 6.3 Å from its site, and has 6 F as neighbours. An O and an F have also traded sites 8 Å from that atom, which gives 0.2 eV of that gain. With 2 OH, 1 of the surface's own O has changed site. That state's energy includes this, on which the methods can differ much. With 2 OH, the Hf atom has sunk back towards the slab, which undoes part of the rebuilding. With 3 OH, 1 of the surface's own O has changed site. That state's energy includes this, on which the methods can differ much. With 3 OH, the Hf atom has sunk back towards the slab, which undoes part of the rebuilding. The whole face can rebuild to a lower form. Its own record lists a doubt.", "r²SCAN+rVV10": 0.15, "HSE06-D3(BJ)": 0.07, "ωB97M-V": 0.08}, {"member": "fluorinated monoclinic ZrO₂(-111), with 18.0 F per nm²", "note": "[Zr with 2 OH] + H₂O → [Zr with 3 OH] + HF. It starts from a rebuilt surface, 0.85 eV below the prepared one in r²SCAN+rVV10, in which the Zr atom has already come out onto the surface, 6.4 Å from its site, and has 6 F as neighbours. An O and an F have also traded sites 8 Å from that atom, which gives 0.2 eV of that gain. With 2 OH, 1 of the surface's own O has changed site. That state's energy includes this, on which the methods can differ much. With 2 OH, the Zr atom has sunk back towards the slab, which undoes part of the rebuilding. With 3 OH, 1 of the surface's own O has changed site. That state's energy includes this, on which the methods can differ much. With 3 OH, the Zr atom has sunk back towards the slab, which undoes part of the rebuilding. The whole face can rebuild to a lower form. Its own record lists a doubt.", "r²SCAN+rVV10": 0.18, "HSE06-D3(BJ)": 0.1, "rev-vdW-DF2": 0.16, "RPBE": 0.35, "ωB97M-V": 0.12}, {"member": "fluorinated α-Al₂O₃(0001), with 10.2 F per nm²", "note": "[Al with 2 OH] + H₂O → [Al with 3 OH] + HF. It starts from a rebuilt surface, 0.97 eV below the prepared one in r²SCAN+rVV10, in which the Al atom has moved 5.5 Å and has 3 F and 3 O as neighbours. By a learned potential, the surface with 3 OH on its Al atom and 3 F fewer is metastable by about 0.2 eV. Its own record lists a doubt.", "r²SCAN+rVV10": 0.22, "HSE06-D3(BJ)": 0.16, "rev-vdW-DF2": 0.19, "RPBE": 0.28, "ωB97M-V": 0.18}, {"member": "fluorinated α-Al₂O₃(0001), with 15.3 F per nm²", "note": "[Al with 2 OH] + H₂O → [Al with 3 OH] + HF. Its own record lists a doubt.", "r²SCAN+rVV10": 0.34, "HSE06-D3(BJ)": 0.26, "RPBE": 0.46, "ωB97M-V": 0.29}, {"member": "fluorinated β-Ga₂O₃(010), with 11.6 F per nm²", "note": "[Ga with 2 OH] + H₂O → [Ga with 3 OH] + HF. The whole face can rebuild to a lower form.", "r²SCAN+rVV10": 0.15, "HSE06-D3(BJ)": 0.1, "rev-vdW-DF2": 0.11, "RPBE": 0.26, "ωB97M-V": 0.12}, {"member": "α-AlF₃(01-12) at its fivefold site", "note": "[Al with 2 OH] + H₂O → [Al with 3 OH] + HF.", "r²SCAN+rVV10": 0.46, "HSE06-D3(BJ)": 0.42, "rev-vdW-DF2": 0.43, "RPBE": 0.58, "ωB97M-V": 0.43}, {"member": "α-AlF₃(01-12) at its sixfold site", "note": "[Al with 2 OH] + H₂O → [Al with 3 OH] + HF. With 3 OH, 1 of the surface's own F has gone to a new site, and that state's energy includes this, on which the methods can differ much.", "r²SCAN+rVV10": 0.15, "HSE06-D3(BJ)": 0.18, "RPBE": 0.37, "ωB97M-V": 0.16}, {"member": "α-AlF₃(01-12) with one added AlF₃ unit", "note": "[Al with 2 OH] + H₂O → [Al with 3 OH] + HF. With 2 OH, the Al atom has moved 3.5 Å from its site. On the surface AlH₃O₃F is held as an anion, with a Bader charge of -0.8. Its own record lists a doubt.", "r²SCAN+rVV10": 0.17, "HSE06-D3(BJ)": 0.1, "rev-vdW-DF2": 0.07, "RPBE": 0.16, "ωB97M-V": 0.17}, {"member": "β-ZrF₄(100)", "note": "[Zr with 2 OH] + H₂O → [Zr with 3 OH] + HF.", "r²SCAN+rVV10": 0.4, "HSE06-D3(BJ)": 0.38, "rev-vdW-DF2": 0.38, "RPBE": 0.51, "ωB97M-V": 0.37}, {"member": "β-ZrF₄(100) with one added ZrF₄ unit", "note": "[Zr with 2 OH] + H₂O → [Zr with 3 OH] + HF. It starts from a rebuilt surface, 0.06 eV below the prepared one in r²SCAN+rVV10, in which the Zr atom has 6 F as neighbours. HSE06-D3(BJ), rev-vdW-DF2 and above all RPBE put the prepared surface below the rebuilt one, which shifts their values wherever only one side is rebuilt. With 2 OH, 1 of the surface's own F has gone to a new site, and that state's energy includes this, on which the methods can differ much. With 3 OH, 1 of the surface's own F has gone to a new site, and that state's energy includes this, on which the methods can differ much.", "r²SCAN+rVV10": 0.36, "HSE06-D3(BJ)": 0.3, "rev-vdW-DF2": 0.34, "RPBE": 0.5, "ωB97M-V": 0.35}]}, {"quantity": "the energy for the atom to leave with its ligands, in eV", "methods_and_checks": ["A model of a step in thermal atomic layer etching. Materials and reagents are varied systematically, so this pair needn't be a known or workable etch. Each value is the energy of its equation's right side less the left, so a large positive one is a very unfavourable step. What isn't in square brackets is a gas. Each gas is the one written molecule, though some would condense or form dimers, as those of Al and Ga do strongly. Plane-wave PAW DFT, with no zero-point terms. Learned potentials proposed the structures, r²SCAN+rVV10 converged them, and any other method is a single point on those. RPBE has no dispersion term, so can put a state that dispersion binds, as it does a large adsorbed molecule, far too high. This sort missed our check against the temperatures at which chlorosilanes and TiCl₄ begin to etch fluoride powders, which tests only an order. Over 17 cases, the energy of an atom's whole removal from one flat face in r²SCAN+rVV10 put 28 of 38 like pairs (74%) in the measured order, where the mark was 75% and chance gives 50%. Those cases rest on seven slabs, and no other ligand or sort of surface was tested. With two or more ligands on the atom, one search alone can miss a far lower form. "], "members": [{"member": "GaF₃(01-12) at its fivefold site", "note": "[Ga with 3 OH] → [vacancy] + Ga(OH)₃. With 3 OH, 1 OH lies under the surface, and no way there was calculated. So that state's energy isn't that of binding on top. In r²SCAN+rVV10 the vacancy can heal by 1.1 eV.", "r²SCAN+rVV10": 5.65, "HSE06-D3(BJ)": 5.18, "rev-vdW-DF2": 4.69, "RPBE": 2.82, "ωB97M-V": 5.51}, {"member": "HfF₄(100)", "note": "[Hf with 3 OH] → [vacancy] + HfF(OH)₃.", "r²SCAN+rVV10": 4.44, "HSE06-D3(BJ)": 4.03, "rev-vdW-DF2": 3.5, "RPBE": 1.46, "ωB97M-V": 4.48}, {"member": "InF₃(01-12)", "note": "[In with 3 OH] → [vacancy] + In(OH)₃. With 3 OH, 1 OH lies under the surface, and no way there was calculated. So that state's energy isn't that of binding on top.", "r²SCAN+rVV10": 5.38, "HSE06-D3(BJ)": 4.96, "rev-vdW-DF2": 4.41, "RPBE": 2.66, "ωB97M-V": 5.23}, {"member": "LaF₃(0001)", "note": "[La with 3 OH] → [vacancy] + La(OH)₃.", "r²SCAN+rVV10": 6.53, "HSE06-D3(BJ)": 6.14, "rev-vdW-DF2": 5.58, "RPBE": 3.14, "ωB97M-V": 6.73}, {"member": "ScF₃(100) at its fivefold site", "note": "[Sc with 3 OH] → [vacancy] + Sc(OH)₃. With 3 OH, 1 OH lies under the surface, and no way there was calculated. So that state's energy isn't that of binding on top. In r²SCAN+rVV10 the vacancy can heal by 0.5 eV. Its own record lists a doubt.", "r²SCAN+rVV10": 5.39, "HSE06-D3(BJ)": 5.74, "rev-vdW-DF2": 5.09, "RPBE": 4.57, "ωB97M-V": 5.39}, {"member": "SnF₄(001)", "note": "[Sn with 3 OH] → [vacancy] + SnF(OH)₃. With 3 OH, 1 OH lies under the surface, and no way there was calculated. So that state's energy isn't that of binding on top.", "r²SCAN+rVV10": 5.45, "HSE06-D3(BJ)": 5.03, "rev-vdW-DF2": 4.3, "RPBE": 2.36, "ωB97M-V": 5.2}, {"member": "fluorinated bixbyite In₂O₃(111), with 3.4 F per nm²", "note": "[In with 3 OH] → [vacancy] + In(OH)₃.", "r²SCAN+rVV10": 6.93, "HSE06-D3(BJ)": 6.51, "rev-vdW-DF2": 5.82, "RPBE": 3.95, "ωB97M-V": 7.0}, {"member": "fluorinated monoclinic HfO₂(-111), with 18.3 F per nm²", "note": "[Hf with 3 OH] → [vacancy] + HfF(OH)₃. It starts from a rebuilt surface, 1.19 eV below the prepared one in r²SCAN+rVV10, in which the Hf atom has already come out onto the surface, 6.3 Å from its site, and has 6 F as neighbours. An O and an F have also traded sites 8 Å from that atom, which gives 0.2 eV of that gain. With 3 OH, 1 of the surface's own O has changed site. That state's energy includes this, on which the methods can differ much. With 3 OH, the Hf atom has sunk back towards the slab, which undoes part of the rebuilding. The whole face can rebuild to a lower form. Its own record lists a doubt.", "r²SCAN+rVV10": 3.96, "HSE06-D3(BJ)": 3.45, "rev-vdW-DF2": 2.78, "ωB97M-V": 4.0}, {"member": "fluorinated monoclinic ZrO₂(-111), with 18.0 F per nm²", "note": "[Zr with 3 OH] → [vacancy] + ZrF(OH)₃. It starts from a rebuilt surface, 0.85 eV below the prepared one in r²SCAN+rVV10, in which the Zr atom has already come out onto the surface, 6.4 Å from its site, and has 6 F as neighbours. An O and an F have also traded sites 8 Å from that atom, which gives 0.2 eV of that gain. With 3 OH, 1 of the surface's own O has changed site. That state's energy includes this, on which the methods can differ much. With 3 OH, the Zr atom has sunk back towards the slab, which undoes part of the rebuilding. The whole face can rebuild to a lower form. Its own record lists a doubt.", "r²SCAN+rVV10": 4.0, "HSE06-D3(BJ)": 3.64, "rev-vdW-DF2": 2.93, "RPBE": -0.34, "ωB97M-V": 4.04}, {"member": "fluorinated α-Al₂O₃(0001), with 10.2 F per nm²", "note": "[Al with 3 OH] → [vacancy] + Al(OH)₃. It starts from a rebuilt surface, 0.97 eV below the prepared one in r²SCAN+rVV10, in which the Al atom has moved 5.5 Å and has 3 F and 3 O as neighbours. By a learned potential, the surface with 3 OH on its Al atom and 3 F fewer is metastable by about 0.2 eV. Its own record lists a doubt.", "r²SCAN+rVV10": 5.81, "HSE06-D3(BJ)": 5.75, "rev-vdW-DF2": 5.25, "RPBE": 4.0, "ωB97M-V": 5.7}, {"member": "fluorinated α-Al₂O₃(0001), with 15.3 F per nm²", "note": "[Al with 3 OH] → [vacancy] + Al(OH)₃. Its own record lists a doubt.", "r²SCAN+rVV10": 5.35, "HSE06-D3(BJ)": 5.26, "rev-vdW-DF2": 4.55, "RPBE": 2.62, "ωB97M-V": 5.26}, {"member": "fluorinated β-Ga₂O₃(010), with 11.6 F per nm²", "note": "[Ga with 3 OH] → [vacancy] + Ga(OH)₃. In r²SCAN+rVV10 the vacancy can heal by 1.2 eV. The whole face can rebuild to a lower form.", "r²SCAN+rVV10": 5.62, "HSE06-D3(BJ)": 5.1, "rev-vdW-DF2": 4.69, "RPBE": 2.68, "ωB97M-V": 5.59}, {"member": "α-AlF₃(01-12) at its fivefold site", "note": "[Al with 3 OH] → [vacancy] + Al(OH)₃. In r²SCAN+rVV10 the vacancy can heal by 0.7 eV.", "r²SCAN+rVV10": 6.38, "HSE06-D3(BJ)": 5.95, "rev-vdW-DF2": 5.5, "RPBE": 3.63, "ωB97M-V": 6.19}, {"member": "α-AlF₃(01-12) at its sixfold site", "note": "[Al with 3 OH] → [vacancy] + Al(OH)₃. With 3 OH, 1 of the surface's own F has gone to a new site, and that state's energy includes this, on which the methods can differ much. In r²SCAN+rVV10 the vacancy can heal by 0.8 eV.", "r²SCAN+rVV10": 6.83, "HSE06-D3(BJ)": 6.35, "rev-vdW-DF2": 5.94, "RPBE": 4.02, "ωB97M-V": 6.61}, {"member": "α-AlF₃(01-12) with one added AlF₃ unit", "note": "[Al with 3 OH] → [vacancy] + Al(OH)₃. On the surface AlH₃O₃F is held as an anion, with a Bader charge of -0.8. Its own record lists a doubt.", "r²SCAN+rVV10": 4.65, "HSE06-D3(BJ)": 4.4, "rev-vdW-DF2": 4.1, "RPBE": 2.79, "ωB97M-V": 4.49}, {"member": "β-ZrF₄(100)", "note": "[Zr with 3 OH] → [vacancy] + ZrF(OH)₃.", "r²SCAN+rVV10": 4.17, "HSE06-D3(BJ)": 3.81, "rev-vdW-DF2": 3.29, "RPBE": 1.21, "ωB97M-V": 4.18}, {"member": "β-ZrF₄(100) with one added ZrF₄ unit", "note": "[Zr with 3 OH] → [vacancy] + ZrF(OH)₃. It starts from a rebuilt surface, 0.06 eV below the prepared one in r²SCAN+rVV10, in which the Zr atom has 6 F as neighbours. HSE06-D3(BJ), rev-vdW-DF2 and above all RPBE put the prepared surface below the rebuilt one, which shifts their values wherever only one side is rebuilt. With 3 OH, 1 of the surface's own F has gone to a new site, and that state's energy includes this, on which the methods can differ much.", "r²SCAN+rVV10": 3.09, "HSE06-D3(BJ)": 2.51, "rev-vdW-DF2": 2.19, "RPBE": -0.2, "ωB97M-V": 3.06}]}, {"quantity": "the energy of the whole removal from this site, in eV", "methods_and_checks": ["A model of a step in thermal atomic layer etching. Materials and reagents are varied systematically, so this pair needn't be a known or workable etch. Each value is the energy of its equation's right side less the left, so a large positive one is a very unfavourable step. What isn't in square brackets is a gas. Each gas is the one written molecule, though some would condense or form dimers, as those of Al and Ga do strongly. Plane-wave PAW DFT, with no zero-point terms. Learned potentials proposed the structures, r²SCAN+rVV10 converged them, and any other method is a single point on those. RPBE has no dispersion term, so can put a state that dispersion binds, as it does a large adsorbed molecule, far too high. This sort missed our check against the temperatures at which chlorosilanes and TiCl₄ begin to etch fluoride powders, which tests only an order. Over 17 cases, the energy of an atom's whole removal from one flat face in r²SCAN+rVV10 put 28 of 38 like pairs (74%) in the measured order, where the mark was 75% and chance gives 50%. Those cases rest on seven slabs, and no other ligand or sort of surface was tested. With two or more ligands on the atom, one search alone can miss a far lower form. "], "members": [{"member": "GaF₃(01-12) at its fivefold site", "note": "[surface] + 3 H₂O → [vacancy] + Ga(OH)₃ + 3 HF. In r²SCAN+rVV10 the vacancy can heal by 1.1 eV.", "r²SCAN+rVV10": 5.44, "HSE06-D3(BJ)": 4.84, "rev-vdW-DF2": 4.35, "RPBE": 3.0, "ωB97M-V": 5.19}, {"member": "HfF₄(100)", "note": "[surface] + 3 H₂O → [vacancy] + HfF(OH)₃ + 3 HF.", "r²SCAN+rVV10": 5.26, "HSE06-D3(BJ)": 4.74, "rev-vdW-DF2": 4.26, "RPBE": 2.52, "ωB97M-V": 5.19}, {"member": "InF₃(01-12)", "note": "[surface] + 3 H₂O → [vacancy] + In(OH)₃ + 3 HF.", "r²SCAN+rVV10": 5.75, "HSE06-D3(BJ)": 5.21, "rev-vdW-DF2": 4.63, "RPBE": 3.39, "ωB97M-V": 5.52}, {"member": "LaF₃(0001)", "note": "[surface] + 3 H₂O → [vacancy] + La(OH)₃ + 3 HF.", "r²SCAN+rVV10": 8.51, "HSE06-D3(BJ)": 7.97, "rev-vdW-DF2": 7.44, "RPBE": 5.27, "ωB97M-V": 8.58}, {"member": "ScF₃(100) at its fivefold site", "note": "[surface] + 3 H₂O → [vacancy] + Sc(OH)₃ + 3 HF. In r²SCAN+rVV10 the vacancy can heal by 0.5 eV. Its own record lists a doubt.", "r²SCAN+rVV10": 6.95, "HSE06-D3(BJ)": 7.34, "rev-vdW-DF2": 6.63, "RPBE": 6.55, "ωB97M-V": 6.87}, {"member": "SnF₄(001)", "note": "[surface] + 3 H₂O → [vacancy] + SnF(OH)₃ + 3 HF.", "r²SCAN+rVV10": 5.36, "HSE06-D3(BJ)": 4.72, "rev-vdW-DF2": 3.99, "RPBE": 2.29, "ωB97M-V": 5.02}, {"member": "fluorinated bixbyite In₂O₃(111), with 3.4 F per nm²", "note": "[surface] + 3 H₂O → [vacancy] + In(OH)₃ + 3 HF.", "r²SCAN+rVV10": 7.54, "HSE06-D3(BJ)": 6.97, "rev-vdW-DF2": 6.32, "RPBE": 4.77, "ωB97M-V": 7.53}, {"member": "fluorinated monoclinic HfO₂(-111), with 18.3 F per nm²", "note": "[surface] + 3 H₂O → [vacancy] + HfF(OH)₃ + 3 HF. It starts from a rebuilt surface, 1.19 eV below the prepared one in r²SCAN+rVV10, in which the Hf atom has already come out onto the surface, 6.3 Å from its site, and has 6 F as neighbours. An O and an F have also traded sites 8 Å from that atom, which gives 0.2 eV of that gain. The whole face can rebuild to a lower form. Its own record lists a doubt.", "r²SCAN+rVV10": 4.39, "HSE06-D3(BJ)": 4.1, "rev-vdW-DF2": 3.75, "RPBE": 2.74, "ωB97M-V": 4.37}, {"member": "fluorinated monoclinic ZrO₂(-111), with 18.0 F per nm²", "note": "[surface] + 3 H₂O → [vacancy] + ZrF(OH)₃ + 3 HF. It starts from a rebuilt surface, 0.85 eV below the prepared one in r²SCAN+rVV10, in which the Zr atom has already come out onto the surface, 6.4 Å from its site, and has 6 F as neighbours. An O and an F have also traded sites 8 Å from that atom, which gives 0.2 eV of that gain. The whole face can rebuild to a lower form. Its own record lists a doubt.", "r²SCAN+rVV10": 4.37, "HSE06-D3(BJ)": 4.05, "rev-vdW-DF2": 3.74, "RPBE": 2.69, "ωB97M-V": 4.3}, {"member": "fluorinated α-Al₂O₃(0001), with 10.2 F per nm²", "note": "[surface] + 3 H₂O → [vacancy] + Al(OH)₃ + 3 HF. It starts from a rebuilt surface, 0.97 eV below the prepared one in r²SCAN+rVV10, in which the Al atom has moved 5.5 Å and has 3 F and 3 O as neighbours. Its own record lists a doubt.", "r²SCAN+rVV10": 5.91, "HSE06-D3(BJ)": 5.67, "rev-vdW-DF2": 5.3, "RPBE": 4.33, "ωB97M-V": 5.7}, {"member": "fluorinated α-Al₂O₃(0001), with 15.3 F per nm²", "note": "[surface] + 3 H₂O → [vacancy] + Al(OH)₃ + 3 HF. Its own record lists a doubt.", "r²SCAN+rVV10": 6.31, "HSE06-D3(BJ)": 5.98, "rev-vdW-DF2": 5.41, "RPBE": 3.92, "ωB97M-V": 6.07}, {"member": "fluorinated β-Ga₂O₃(010), with 11.6 F per nm²", "note": "[surface] + 3 H₂O → [vacancy] + Ga(OH)₃ + 3 HF. In r²SCAN+rVV10 the vacancy can heal by 1.2 eV. The whole face can rebuild to a lower form.", "r²SCAN+rVV10": 5.65, "HSE06-D3(BJ)": 4.96, "rev-vdW-DF2": 4.6, "RPBE": 2.93, "ωB97M-V": 5.55}, {"member": "α-AlF₃(01-12) at its fivefold site", "note": "[surface] + 3 H₂O → [vacancy] + Al(OH)₃ + 3 HF. In r²SCAN+rVV10 the vacancy can heal by 0.7 eV.", "r²SCAN+rVV10": 7.14, "HSE06-D3(BJ)": 6.61, "rev-vdW-DF2": 6.17, "RPBE": 4.71, "ωB97M-V": 6.86}, {"member": "α-AlF₃(01-12) at its sixfold site", "note": "[surface] + 3 H₂O → [vacancy] + Al(OH)₃ + 3 HF. In r²SCAN+rVV10 the vacancy can heal by 0.8 eV.", "r²SCAN+rVV10": 7.21, "HSE06-D3(BJ)": 6.68, "rev-vdW-DF2": 6.22, "RPBE": 4.79, "ωB97M-V": 6.92}, {"member": "α-AlF₃(01-12) with one added AlF₃ unit", "note": "[surface] + 3 H₂O → [vacancy] + Al(OH)₃ + 3 HF. Its own record lists a doubt.", "r²SCAN+rVV10": 4.96, "HSE06-D3(BJ)": 4.57, "rev-vdW-DF2": 4.26, "RPBE": 3.29, "ωB97M-V": 4.72}, {"member": "β-ZrF₄(100)", "note": "[surface] + 3 H₂O → [vacancy] + ZrF(OH)₃ + 3 HF.", "r²SCAN+rVV10": 5.16, "HSE06-D3(BJ)": 4.69, "rev-vdW-DF2": 4.21, "RPBE": 2.45, "ωB97M-V": 5.08}, {"member": "β-ZrF₄(100) with one added ZrF₄ unit", "note": "[surface] + 3 H₂O → [vacancy] + ZrF(OH)₃ + 3 HF. It starts from a rebuilt surface, 0.06 eV below the prepared one in r²SCAN+rVV10, in which the Zr atom has 6 F as neighbours. HSE06-D3(BJ), rev-vdW-DF2 and above all RPBE put the prepared surface below the rebuilt one, which shifts their values wherever only one side is rebuilt.", "r²SCAN+rVV10": 3.81, "HSE06-D3(BJ)": 3.13, "rev-vdW-DF2": 2.86, "ωB97M-V": 3.71}]}, {"quantity": "the energy of the whole removal from the bulk crystal, in eV", "methods_and_checks": ["A model of a step in thermal atomic layer etching. Materials and reagents are varied systematically, so this pair needn't be a known or workable etch. Each value is the energy of its equation's right side less the left, so a large positive one is a very unfavourable step. What isn't in square brackets is a gas. Each gas is the one written molecule, though some would condense or form dimers, as those of Al and Ga do strongly. Plane-wave PAW DFT, with no zero-point terms. Learned potentials proposed the structures, r²SCAN+rVV10 converged them, and any other method is a single point on those. RPBE has no dispersion term, so can put a state that dispersion binds, as it does a large adsorbed molecule, far too high. This sort missed our check against the temperatures at which chlorosilanes and TiCl₄ begin to etch fluoride powders, which tests only an order. Over 17 cases, the energy of an atom's whole removal from one flat face in r²SCAN+rVV10 put 28 of 38 like pairs (74%) in the measured order, where the mark was 75% and chance gives 50%. Those cases rest on seven slabs, and no other ligand or sort of surface was tested. With two or more ligands on the atom, one search alone can miss a far lower form. "], "members": [{"member": "GaF₃(01-12) at its fivefold site", "note": "[Ga's share of the crystal] + 3 H₂O → Ga(OH)₃ + 3 HF. It doesn't depend on the face.", "r²SCAN+rVV10": 3.61, "HSE06-D3(BJ)": 3.14, "rev-vdW-DF2": 2.83, "RPBE": 1.86, "ωB97M-V": 3.4}, {"member": "HfF₄(100)", "note": "[Hf's share of the crystal] + 3 H₂O → HfF(OH)₃ + 3 HF. It doesn't depend on the face.", "r²SCAN+rVV10": 4.34, "HSE06-D3(BJ)": 3.89, "rev-vdW-DF2": 3.54, "RPBE": 2.2, "ωB97M-V": 4.28}, {"member": "InF₃(01-12)", "note": "[In's share of the crystal] + 3 H₂O → In(OH)₃ + 3 HF. It doesn't depend on the face.", "r²SCAN+rVV10": 4.56, "HSE06-D3(BJ)": 4.13, "rev-vdW-DF2": 3.72, "RPBE": 2.84, "ωB97M-V": 4.36}, {"member": "LaF₃(0001)", "note": "[La's share of the crystal] + 3 H₂O → La(OH)₃ + 3 HF. It doesn't depend on the face.", "r²SCAN+rVV10": 6.77, "HSE06-D3(BJ)": 6.5, "rev-vdW-DF2": 6.05, "RPBE": 4.61, "ωB97M-V": 6.81}, {"member": "ScF₃(100) at its fivefold site", "note": "[Sc's share of the crystal] + 3 H₂O → Sc(OH)₃ + 3 HF. It doesn't depend on the face. Its own record lists a doubt.", "r²SCAN+rVV10": 5.67, "HSE06-D3(BJ)": 5.51, "rev-vdW-DF2": 5.12, "RPBE": 4.46, "ωB97M-V": 5.57}, {"member": "SnF₄(001)", "note": "[Sn's share of the crystal] + 3 H₂O → SnF(OH)₃ + 3 HF. It doesn't depend on the face.", "r²SCAN+rVV10": 2.93, "HSE06-D3(BJ)": 2.42, "rev-vdW-DF2": 2.18, "RPBE": 1.11, "ωB97M-V": 2.68}, {"member": "α-AlF₃(01-12) at its fivefold site", "note": "[Al's share of the crystal] + 3 H₂O → Al(OH)₃ + 3 HF. It doesn't depend on the face.", "r²SCAN+rVV10": 4.88, "HSE06-D3(BJ)": 4.52, "rev-vdW-DF2": 4.24, "RPBE": 3.28, "ωB97M-V": 4.65}, {"member": "α-AlF₃(01-12) at its sixfold site", "note": "[Al's share of the crystal] + 3 H₂O → Al(OH)₃ + 3 HF. It doesn't depend on the face.", "r²SCAN+rVV10": 4.88, "HSE06-D3(BJ)": 4.52, "rev-vdW-DF2": 4.24, "RPBE": 3.28, "ωB97M-V": 4.65}, {"member": "α-AlF₃(01-12) with one added AlF₃ unit", "note": "[Al's share of the crystal] + 3 H₂O → Al(OH)₃ + 3 HF. It doesn't depend on the face. Its own record lists a doubt.", "r²SCAN+rVV10": 4.88, "HSE06-D3(BJ)": 4.52, "rev-vdW-DF2": 4.24, "RPBE": 3.28, "ωB97M-V": 4.65}, {"member": "β-ZrF₄(100)", "note": "[Zr's share of the crystal] + 3 H₂O → ZrF(OH)₃ + 3 HF. It doesn't depend on the face.", "r²SCAN+rVV10": 4.3, "HSE06-D3(BJ)": 3.88, "rev-vdW-DF2": 3.54, "RPBE": 2.18, "ωB97M-V": 4.21}, {"member": "β-ZrF₄(100) with one added ZrF₄ unit", "note": "[Zr's share of the crystal] + 3 H₂O → ZrF(OH)₃ + 3 HF. It doesn't depend on the face.", "r²SCAN+rVV10": 4.3, "HSE06-D3(BJ)": 3.88, "rev-vdW-DF2": 3.54, "RPBE": 2.18, "ωB97M-V": 4.21}], "agreement": {"margin": 0.03, "all methods but RPBE": {"on_each_member's_sign": {"agree": 11, "disagree": 0}, "on_each_pair's_order": {"agree": 49, "disagree": 0, "too_close_to_tell": 6}}, "all methods": {"on_each_member's_sign": {"agree": 11, "disagree": 0}, "on_each_pair's_order": {"agree": 49, "disagree": 0, "too_close_to_tell": 6}}, "HSE06-D3(BJ) against r²SCAN+rVV10": {"on_each_member's_sign": {"agree": 11, "disagree": 0}, "on_each_pair's_order": {"agree": 49, "disagree": 0, "too_close_to_tell": 6}, "mean_difference": -0.383, "mean_absolute_difference_as_percent_of_the_mean_size": 8.2, "mean_absolute_difference_in_changes_between_members_as_percent_of_their_mean_size": 9.8}, "rev-vdW-DF2 against r²SCAN+rVV10": {"on_each_member's_sign": {"agree": 11, "disagree": 0}, "on_each_pair's_order": {"agree": 49, "disagree": 0, "too_close_to_tell": 6}, "mean_difference": -0.716, "mean_absolute_difference_as_percent_of_the_mean_size": 15.4, "mean_absolute_difference_in_changes_between_members_as_percent_of_their_mean_size": 9.0}, "ωB97M-V against r²SCAN+rVV10": {"on_each_member's_sign": {"agree": 11, "disagree": 0}, "on_each_pair's_order": {"agree": 51, "disagree": 0, "too_close_to_tell": 4}, "mean_difference": -0.15, "mean_absolute_difference_as_percent_of_the_mean_size": 3.4, "mean_absolute_difference_in_changes_between_members_as_percent_of_their_mean_size": 9.5}, "RPBE against r²SCAN+rVV10": {"on_each_member's_sign": {"agree": 11, "disagree": 0}, "on_each_pair's_order": {"agree": 49, "disagree": 0, "too_close_to_tell": 6}, "mean_difference": -1.8, "mean_absolute_difference_as_percent_of_the_mean_size": 38.8, "mean_absolute_difference_in_changes_between_members_as_percent_of_their_mean_size": 31.1}}}]}